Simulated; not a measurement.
{"formula": "ZnSb2O6", "space_group": "P4_2/mnm", "property": "Bader charges", "method": {"name": "r²SCAN, with Bader's analysis of the density", "program": "our DFT code", "known_error": "In our tests on over 100 crystals, our DFT code's and VASP's mean charges of an element differed by 0.01 e in the median, and by about 0.3 e at most, in perchlorates, where our DFT code's match a calculation with all the electrons."}, "notes": ["A Bader charge is not an oxidation state: in a salt it's usually smaller, and in an alloy it also counts how the atoms share the space.", "Our own script averages the atoms' charges, and gives any maximum of the density on a bond between two like atoms of a non-metal or metalloid to those atoms.", "The values leave out spin–orbit coupling.", "The remaining notes are on the crystal's structure and ground state.", "The gap of an oxide of Zn, Cd, In or tetravalent Sn in r²SCAN is often half the real one."], "structure": {"cell": {"a": 4.682, "c": 9.294}, "sites": [["Zn", "2a", 0, 0, 0], ["Sb", "4e", 0, 0, 0.3322], ["O", "4f", 0.3111, 0.3111, 0], ["O", "8j", 0.3007, 0.3007, 0.3267]], "relaxed_in": "r²SCAN", "starting_structure": "a measured one from the Crystallography Open Database"}, "values": {"mean_charges_e": {"Zn": 1.44, "Sb": 3.11, "O": -1.28}, "mean_basin_volumes_Å3": {"Zn": 8.5, "Sb": 9.0, "O": 12.6}}, "ground_state": {"method": "r²SCAN", "program": "our DFT code", "energy_above_hull_meV_per_atom": 0, "magnetic_order": "none"}, "run_times": {"this_property": ["Our DFT code, r²SCAN single point with Bader charges (18 atoms, 192 k-points): 23 s on 4 vCPUs (AMD EPYC)."]}}